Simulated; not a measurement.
{"film": "amorphous In₂O₃ (in cells of 150 atoms)", "defect": "one added H", "series": "Added H atoms in amorphous In₂O₃ (in cells of 150 atoms), from site to site", "method": "Plane-wave PAW DFT in our DFT code, at the one k-point (¼, ¼, ¼) and at the film's own fixed lattice. r²SCAN found the structures, with the middle of a smooth cutoff at 330 eV in the searches and then at 540 eV. HSE06, DD-PBE0 and HISS are single points at those structures, at 510 eV. DD-PBE0 has 1/ε∞ = 0.238 of exact exchange, by the film's calculated ε∞, and HISS is a double range-separated hybrid. An even number of electrons was relaxed without spin, and then tested for a lower magnetic state in r²SCAN, but in the hybrids only at saddles with a narrow gap. \"HSE06, relaxed\" is no single point, but has each structure converged again in HSE06. At each charge DFT relaxed starting structures about the site, and for a full shell that stayed there a learned potential proposed more. The lowest form at the site was taken, which needn't be the lowest in the cell. Where hops were searched, it then settled, step by step, into any lower minimum that it reaches with its electrons kept, either over less than 0.2 eV or, if that minimum is no hop away, by a way no higher than its lowest hop. Values are for the settled form unless they say otherwise. H was searched throughout one sphere, of radius 3.5 Å about an O, so its forms lie at different places. At +1 it's a hydroxyl. At −1 it was searched as H⁻ on metal, and separately as a hydroxyl beside two electrons that metals trap within 4.2 Å of the H, and a level takes the lower of those in each method unless it says otherwise. That second search mostly began by drawing two metals together as the O between them made way, or by making room for a lone pair on any Sn, Sb or Ge. It had no learned potential, hops or settling, so how fast its form arises is unknown, and charge 0 wasn't started from it. A hop moves an O or H by over 1.5 Å to another site, or changes what an H is bonded to. It keeps any trapped electrons at every minimum and saddle on its way, and in r²SCAN has a barrier back of at least 0.15 eV. Its barrier is r²SCAN's highest saddle over the start, with no zero-point energy or correction for images. Where it has several, those within 0.1 eV of that one were tested too, and some lower ones, as where its prefactor is large. Its rate adds the waiting time over any of them that lengthens the wait by a quarter or more in some method. An untested one may still be the slowest. A rate is along that one way, and counts no time in any minimum but the start. A hop's end may fall further. A single hop may be undone, so these aren't the activation energies of diffusion. Climbing-image nudged elastic bands (NEBs) ran towards the likeliest neighbouring minima. A saddle was sought at each hump, and any that converged was relaxed down both sides, until saddles, or NEBs with no hump, joined the two ends, or a few rounds had run. The lowest hops found are given, with each sort of end in turn. Rates are from harmonic transition-state theory with quantum modes and no thermal expansion, times Skodje and Truhlar's tunnelling factor for a parabolic barrier. A prefactor is one saddle's rate divided by exp(−barrier/kT), so it includes the zero-point energy, which the barrier leaves out. Every method's rate has r²SCAN's prefactor, in which any other mode within 15 cm⁻¹ of zero counts as 15. The modes are the whole cell's, at the lower cutoff. Structures and charges are r²SCAN's. A metal counts as bonded to O and to H within 2.65 and 2.45 Å for In. A bond to O is broken or made if it passes that by 0.15 Å on both sides. Coordinates are in Å from the O, the vacant site, the H or the middle of two H.", "film's_making": "The film is modelled by 6 cubic and periodic cells of 150 atoms, with no surface and no hydrogen of their own. They're fully oxidised (In at +3), so no cation dopes them, and they have no carriers. A learned potential cooled each from a melt, at 30 K/ps from 1,900 to 700 K, at no pressure. 6 more of this film's cells were dropped for beginning to crystallise. r²SCAN relaxed the cells to zero pressure, though a cube keeps a shear stress, mostly of 1 to 2 GPa, and aged them: it put a vacancy (neutral, and +2) or a proton at each O, or a hydride beside each metal atom, relaxed, undid that and relaxed again, and kept forms that were over 0.04 eV lower with no O–O or metal–metal bond. A wider search can still find lower ones. A sputtered or ALD film isn't made so, and its structure may differ.", "known_errors": "A random sample of defects was repeated, across some tens of amorphous oxides of In or Sn with various other cations. At the same structures, 55 r²SCAN barriers differed in VASP by 0.04 eV (root mean square; 5% of their mean). Against the RPA at the same structures, 227 barriers differed by 14% of their mean in r²SCAN, 8% in HSE06, 7% in DD-PBE0 and 18% in HISS (root mean squares). On average r²SCAN's were 7% lower, and HISS's 7% higher. The following tests are of the same methods in amorphous In–Ga–Zn oxides, and not in this film. At 34 sites r²SCAN's search was repeated with twice the effort and another seed. Of their 50 lowest barriers, 37 stayed within 0.05 eV. The rest moved by a median of 24%, and three several-fold, mostly as the defect began in another form. At the full cutoff and with opposite finite differences, 12 hops' r²SCAN prefactors moved by 0.08 of a decade (root mean square; 20%), but the harmonic approximation itself wasn't tested. Converged again in cells eight times as large, in r²SCAN at the lower cutoff, 61 barriers moved by 0.10 eV (root mean square; 12% of their mean), and most where the defect rearranges the film widely. Nine more had saddles whose filled level lay over r²SCAN's conduction edge or within 0.3 eV of it, and at least four of those ionised. Even with their electrons kept at the defect, the nine fell by 25% on average (17% in HSE06 at those structures), and two by over 75%. ", "lab_check": "Nothing that this method gives for defects in this film has been checked against measurements. Against six measured amorphous oxides with Sn or Mg, HSE06's gaps were on average 31% too narrow, and HISS's and DD-PBE0's 12 and 15% off (root mean squares). What follows is of the same method in oxides of In, Ga and Zn alone. We found no measurement of single hops in a film, or of H⁻'s, so only H⁺'s long-range diffusion was tested. For H⁺ in crystalline In₂O₃, HSE06's diffusivity at 450 °C was 6 times the measured one, within our bar of 30 times, but its activation energy was 44% (0.21 eV) too high, which misses our bar of 25%. In amorphous InGaZnO₄, HSE06's diffusivity (a geometric mean of eight cells) was off from four measured ones by a factor of 12 (from the logarithms' root mean square), within the bar of 30, being about 12 times too low at 100 °C and 19 times too high at 400. Its activation energy was 54% (0.44 eV) over the slope through those four, which misses the bar of 25%, and the other methods' were 46 to 68% over. The search was widened after the first comparison, in which HSE06 had a factor of 14 and 61%. The four are from one study, by way of a later paper's figure, of films rich in H whose ratio we took to be 1:1:1, and don't lie on one line: deuterium's slope up to 200 °C is 0.89 eV, and H's from 300 °C is 1.29. In crystalline ZnO, where we set no bar as measured slopes disagree, HSE06's diffusivity at 300 °C was about 85 times two measured ones, which traps may lower. Models of films' anneals and transistors' drift that were built on like calculations have missed their tests against measurements.", "cell": {"atoms": "In60 O90", "side_Å": 12.55, "film's_density_g/cm³": 7.01}, "site": "cell 6, site 60, an O that was chosen at random, apart from its cell's others", "charges": [{"charge": "+1", "start": {"hydrogen_is": "a hydroxyl", "hydrogen": [{"nearest_O_Å": 1.02, "next_O_Å": 1.5, "between_those_O_Å": 2.5, "nearest_O's_metals": "In at 2.16 Å (6 O), In at 2.24 Å (6 O), In at 2.31 Å (6 O)", "Bader_charge_e": 0.63}]}, "search": "34 relaxations at neighbouring places, 34 NEBs and 35 saddles, after pooling with another search in this cell", "hops": [{"hop": "the proton moves to another O", "saddles_on_the_way": 2, "at_the_highest": "a rearrangement on the way", "H_moves_Å": [0.46], "film's_change": {"furthest_move": "O by 2.20 Å", "move_over_0.5_Å": "6 O and 4 In", "bonds_broken": "7 In–O", "bonds_made": "8 In–O"}, "saddle": {"its_unstable_mode_moves_most": "In", "hydrogen": [{"nearest_O_Å": 0.967, "next_O_Å": 2.22, "between_those_O_Å": 2.97, "nearest_O's_metals": "In at 2.18 Å (5 O), In at 2.24 Å (6 O), In at 2.35 Å (6 O)", "Bader_charge_e": 0.57}], "moving_O's_metals": "In at 2.02 Å (6 O), In at 2.10 Å (6 O), In at 2.14 Å (5 O)", "atoms_within_3.5_Å_of_the_moving_O_xyz": "O 0.00 0.00 0.00; In -1.43 0.91 1.11; In 1.98 -0.05 -0.71; In -0.92 -0.50 -1.87; O -2.51 0.68 -0.97; O 1.00 -0.56 -2.53; O -1.11 -2.41 -0.96; In -0.60 -2.56 1.16; O -1.96 -1.11 1.91; O 2.68 0.24 1.26; O 2.22 -2.18 -0.23; O 1.86 2.30 -1.18; H -2.43 1.47 -1.51; O -1.09 3.02 0.74; O -0.48 1.23 3.03; O 0.74 -1.87 2.65", "imaginary_wavenumber_cm⁻¹": 55}, "end": {"hydrogen_is": "a hydroxyl", "hydrogen": [{"nearest_O_Å": 0.968, "next_O_Å": 2.38, "between_those_O_Å": 3.1, "nearest_O's_metals": "In at 2.17 Å (5 O), In at 2.22 Å (6 O), In at 2.36 Å (6 O)", "Bader_charge_e": 0.56}]}, "end_over_the_start_eV": {"r²SCAN": 0.26, "HSE06": 0.27, "DD-PBE0": 0.27, "HISS": 0.25, "HSE06, relaxed": 0.2}, "barrier_eV": {"r²SCAN": 0.55, "HSE06": 0.54, "DD-PBE0": 0.54, "HISS": 0.52, "HSE06, relaxed": 0.53}, "barrier's_range_across_methods": {"eV": 0.03, "percent_of_their_mean": 6}, "zero-point_change_eV": 0.0, "rates": {"100 °C": {"prefactor_THz": 16.0, "log10_of_the_rate_per_second": {"r²SCAN": 5.8, "HSE06": 5.9, "DD-PBE0": 5.9, "HISS": 6.2, "HSE06, relaxed": 6.1}, "range_in_decades": 0.4, "H's_rate_over_D's": 0.8}, "250 °C": {"prefactor_THz": 20.0, "log10_of_the_rate_per_second": {"r²SCAN": 8.0, "HSE06": 8.1, "DD-PBE0": 8.1, "HISS": 8.3, "HSE06, relaxed": 8.2}, "range_in_decades": 0.3, "H's_rate_over_D's": 0.8}, "400 °C": {"prefactor_THz": 24.0, "log10_of_the_rate_per_second": {"r²SCAN": 9.3, "HSE06": 9.3, "DD-PBE0": 9.3, "HISS": 9.5, "HSE06, relaxed": 9.4}, "range_in_decades": 0.2, "H's_rate_over_D's": 0.8}}}, {"hop": "the proton moves to another O", "saddles_on_the_way": 1, "at_the_highest": "a rearrangement on the way", "H_moves_Å": [3.47], "film's_change": {"furthest_move": "O by 2.08 Å", "move_over_0.5_Å": "5 O and 1 In", "bonds_broken": "3 In–O", "bonds_made": "4 In–O"}, "saddle": {"its_unstable_mode_moves_most": "H", "hydrogen": [{"nearest_O_Å": 0.974, "next_O_Å": 2.25, "between_those_O_Å": 3.16, "nearest_O's_metals": "In at 2.14 Å (5 O), In at 2.24 Å (6 O)", "Bader_charge_e": 0.51}], "atoms_within_3.5_Å_of_the_moving_H_xyz": "H 0.00 0.00 0.00; O -0.91 -0.22 0.28; In 1.06 1.17 1.55; O 1.68 1.35 -0.61; In -1.47 0.16 -1.74; In -0.37 -2.38 0.52; O 0.66 -1.16 2.15; O -1.13 2.10 -0.86; O 1.59 -2.12 -0.14; O -1.02 -2.10 -1.55; O -0.57 1.34 2.83; In 1.70 0.71 -2.64; O -0.27 0.94 -3.26; O 3.08 0.27 1.52", "imaginary_wavenumber_cm⁻¹": 149}, "end": {"hydrogen_is": "a hydroxyl", "hydrogen": [{"nearest_O_Å": 0.995, "next_O_Å": 1.61, "between_those_O_Å": 2.49, "nearest_O's_metals": "In at 2.06 Å (5 O), In at 2.19 Å (6 O), In at 2.39 Å (5 O)", "Bader_charge_e": 0.6}]}, "end_over_the_start_eV": {"r²SCAN": 0.44, "HSE06": 0.43, "DD-PBE0": 0.43, "HISS": 0.41, "HSE06, relaxed": 0.35}, "barrier_eV": {"r²SCAN": 0.98, "HSE06": 0.94, "DD-PBE0": 0.95, "HISS": 0.91, "HSE06, relaxed": 0.93}, "barrier's_range_across_methods": {"eV": 0.06, "percent_of_their_mean": 7}, "zero-point_change_eV": 0.03, "rates": {"100 °C": {"prefactor_THz": 2.6, "log10_of_the_rate_per_second": {"r²SCAN": -0.8, "HSE06": -0.3, "DD-PBE0": -0.4, "HISS": 0.1, "HSE06, relaxed": -0.1}, "range_in_decades": 0.9, "H's_rate_over_D's": 0.8}, "250 °C": {"prefactor_THz": 3.6, "log10_of_the_rate_per_second": {"r²SCAN": 3.2, "HSE06": 3.5, "DD-PBE0": 3.4, "HISS": 3.8, "HSE06, relaxed": 3.6}, "range_in_decades": 0.6, "H's_rate_over_D's": 0.9}, "400 °C": {"prefactor_THz": 4.4, "log10_of_the_rate_per_second": {"r²SCAN": 5.3, "HSE06": 5.6, "DD-PBE0": 5.5, "HISS": 5.8, "HSE06, relaxed": 5.7}, "range_in_decades": 0.5, "H's_rate_over_D's": 0.9}}}, {"hop": "the proton moves to another O", "saddles_on_the_way": 3, "H_moves_Å": [4.03], "film's_change": {"furthest_move": "O by 2.18 Å", "move_over_0.5_Å": "4 O", "bonds_broken": "2 In–O", "bonds_made": "5 In–O"}, "saddle": {"its_unstable_mode_moves_most": "H", "hydrogen": [{"nearest_O_Å": 1.158, "next_O_Å": 1.31, "between_those_O_Å": 2.41, "nearest_O's_metals": "In at 2.06 Å (5 O), In at 2.19 Å (6 O), In at 2.33 Å (5 O)", "Bader_charge_e": 0.59}], "atoms_within_3.5_Å_of_the_moving_H_xyz": "H 0.00 0.00 0.00; O 0.12 0.78 0.85; O 0.17 -0.45 -1.22; In 1.83 0.89 -0.52; In -1.92 0.99 0.68; O 1.42 -1.79 0.62; O -1.51 -1.12 1.76; In 0.45 -2.61 -1.11; In 0.35 -1.97 2.31; O -0.29 1.85 -2.46; O -3.19 -0.26 -0.30; In -0.55 -0.15 -3.20; In 1.08 1.57 2.82; O 1.63 3.00 -0.60; O -1.82 2.98 -0.17; O 2.61 1.82 1.46", "imaginary_wavenumber_cm⁻¹": 987}, "end": {"hydrogen_is": "a hydroxyl", "hydrogen": [{"nearest_O_Å": 0.991, "next_O_Å": 1.72, "between_those_O_Å": 2.67, "nearest_O's_metals": "In at 2.14 Å (6 O), In at 2.20 Å (5 O), In at 2.21 Å (5 O)", "Bader_charge_e": 0.6}]}, "end_over_the_start_eV": {"r²SCAN": 0.53, "HSE06": 0.54, "DD-PBE0": 0.54, "HISS": 0.55, "HSE06, relaxed": 0.52}, "barrier_eV": {"r²SCAN": 1.24, "HSE06": 1.16, "DD-PBE0": 1.17, "HISS": 1.11, "HSE06, relaxed": 1.14}, "barrier's_range_across_methods": {"eV": 0.12, "percent_of_their_mean": 11}, "zero-point_change_eV": -0.08, "other_saddles_that_slow_it": [{"over_r²SCAN's_highest_eV": {"r²SCAN": -0.26, "HSE06": -0.22, "DD-PBE0": -0.22, "HISS": -0.2}, "imaginary_wavenumber_cm⁻¹": 149, "zero-point_change_eV": 0.03, "prefactor_THz": {"100 °C": 2.6, "250 °C": 3.6, "400 °C": 4.4}}], "rates": {"100 °C": {"prefactor_THz": 510.0, "log10_of_the_rate_per_second": {"r²SCAN": -2.0, "HSE06": -1.1, "DD-PBE0": -1.2, "HISS": -0.5, "HSE06, relaxed": -0.8}, "range_in_decades": 1.6, "H's_rate_over_D's": 3.7}, "250 °C": {"prefactor_THz": 200.0, "log10_of_the_rate_per_second": {"r²SCAN": 2.3, "HSE06": 3.0, "DD-PBE0": 2.9, "HISS": 3.4, "HSE06, relaxed": 3.1}, "range_in_decades": 1.0, "H's_rate_over_D's": 2.3}, "400 °C": {"prefactor_THz": 130.0, "log10_of_the_rate_per_second": {"r²SCAN": 4.7, "HSE06": 5.2, "DD-PBE0": 5.1, "HISS": 5.5, "HSE06, relaxed": 5.3}, "range_in_decades": 0.8, "H's_rate_over_D's": 1.7}}, "notes": ["Its rates, and H's over D's (in r²SCAN), count the other saddle given too, while the barrier and the prefactor beside them are those of r²SCAN's highest alone. A height over it is from single points at both saddles, as the search left them, with spin tested only at a narrow gap. Relaxed HSE06 takes HSE06's."]}]}, {"charge": "−1", "start": {"hydrogen_is": "H on metal", "hydrogen": [{"nearest_O_Å": 2.613, "its_metals": "In at 1.80 Å (4 O), In at 2.20 Å (5 O)", "Bader_charge_e": -0.42}]}, "search": "22 relaxations at neighbouring places, 11 NEBs and 20 saddles, after pooling with another search in this cell", "ionising": "It can give electrons to the conduction band, as it becomes a hydroxyl. In r²SCAN the lowest such way found has its top 0.75 eV over the start. That is only an upper bound, and has no rate, since the band lies well over its true edge at this k-point. That way is lower than any hop that was found at this charge, so in r²SCAN it would probably ionise first.", "hops": [{"hop": "H moves among the metals", "saddles_on_the_way": 1, "H_moves_Å": [3.51], "film's_change": {"furthest_move": "O by 0.93 Å", "move_over_0.5_Å": "2 O", "bonds_broken": "1 In–O", "bonds_made": "2 In–O"}, "saddle": {"its_unstable_mode_moves_most": "H", "hydrogen": [{"nearest_O_Å": 2.381, "its_metals": "In at 1.92 Å (4 O), In at 2.30 Å (5 O)", "Bader_charge_e": -0.47}], "atoms_within_3.5_Å_of_the_moving_H_xyz": "H 0.00 0.00 0.00; In 0.22 -1.89 -0.20; In 0.61 2.15 -0.54; O 2.12 -1.08 0.12; O -1.40 1.76 -1.02; O -1.92 -1.82 -0.54; O 0.62 2.17 1.59; O -2.53 -0.05 1.37; In -2.82 0.20 -0.80; In -0.94 0.97 2.62; In 2.27 0.80 1.80; O 2.74 1.52 -0.22; O -0.45 -2.81 1.64; O -1.00 -0.67 -3.15; O 1.06 -0.12 3.25; O 1.01 2.04 -2.56", "imaginary_wavenumber_cm⁻¹": 78}, "end": {"hydrogen_is": "H on metal", "hydrogen": [{"nearest_O_Å": 2.435, "its_metals": "In at 1.87 Å (5 O), In at 2.04 Å (5 O)", "Bader_charge_e": -0.44}]}, "end_over_the_start_eV": {"r²SCAN": 0.63, "HSE06": 0.68, "DD-PBE0": 0.68, "HISS": 0.8, "HSE06, relaxed": 0.68}, "barrier_eV": {"r²SCAN": 1.18, "HSE06": 1.19, "DD-PBE0": 1.19, "HISS": 1.29, "HSE06, relaxed": 1.18}, "barrier's_range_across_methods": {"eV": 0.11, "percent_of_their_mean": 9}, "zero-point_change_eV": -0.02, "rates": {"100 °C": {"prefactor_THz": 5.3, "log10_of_the_rate_per_second": {"r²SCAN": -3.2, "HSE06": -3.3, "DD-PBE0": -3.3, "HISS": -4.7, "HSE06, relaxed": -3.3}, "range_in_decades": 1.5, "H's_rate_over_D's": 1.3}, "250 °C": {"prefactor_THz": 4.7, "log10_of_the_rate_per_second": {"r²SCAN": 1.3, "HSE06": 1.2, "DD-PBE0": 1.2, "HISS": 0.2, "HSE06, relaxed": 1.3}, "range_in_decades": 1.1, "H's_rate_over_D's": 1.2}, "400 °C": {"prefactor_THz": 4.5, "log10_of_the_rate_per_second": {"r²SCAN": 3.8, "HSE06": 3.8, "DD-PBE0": 3.8, "HISS": 3.0, "HSE06, relaxed": 3.8}, "range_in_decades": 0.8, "H's_rate_over_D's": 1.2}}}, {"hop": "H moves among the metals", "saddles_on_the_way": 1, "H_moves_Å": [3.27], "film's_change": {"furthest_move": "O by 0.84 Å", "move_over_0.5_Å": "2 O", "bonds_broken": "1 In–O", "bonds_made": "2 In–O"}, "saddle": {"its_unstable_mode_moves_most": "H", "hydrogen": [{"nearest_O_Å": 2.401, "its_metals": "In at 1.99 Å (5 O), In at 2.15 Å (5 O)", "Bader_charge_e": -0.41}], "atoms_within_3.5_Å_of_the_moving_H_xyz": "H 0.00 0.00 0.00; In 0.91 -1.02 -1.45; In 1.06 0.02 1.87; O 1.86 1.40 0.60; O -0.77 -2.16 -1.05; O 1.83 -1.70 0.49; O -0.82 2.39 0.97; O -2.74 -0.49 0.33; In 0.75 2.94 -0.31; In -2.62 1.53 0.36; O -2.14 0.97 -2.09; In -2.47 -1.08 -1.71; O 2.93 -0.35 -1.68", "imaginary_wavenumber_cm⁻¹": 367}, "end": {"hydrogen_is": "H on metal", "hydrogen": [{"nearest_O_Å": 2.377, "its_metals": "In at 1.77 Å (5 O)", "Bader_charge_e": -0.4}]}, "end_over_the_start_eV": {"r²SCAN": 1.07, "HSE06": 1.09, "DD-PBE0": 1.09, "HISS": 1.19, "HSE06, relaxed": 1.09}, "barrier_eV": {"r²SCAN": 1.48, "HSE06": 1.52, "DD-PBE0": 1.52, "HISS": 1.65, "HSE06, relaxed": 1.52}, "barrier's_range_across_methods": {"eV": 0.17, "percent_of_their_mean": 11}, "zero-point_change_eV": -0.06, "rates": {"100 °C": {"prefactor_THz": 78.0, "log10_of_the_rate_per_second": {"HSE06": -6.7, "DD-PBE0": -6.7, "HISS": -8.5, "HSE06, relaxed": -6.6}, "range_in_decades": 1.8, "H's_rate_over_D's": 1.7}, "250 °C": {"prefactor_THz": 58.0, "log10_of_the_rate_per_second": {"HSE06": -0.9, "DD-PBE0": -0.9, "HISS": -2.2, "HSE06, relaxed": -0.9}, "range_in_decades": 1.3, "H's_rate_over_D's": 1.5}, "400 °C": {"prefactor_THz": 51.0, "log10_of_the_rate_per_second": {"HSE06": 2.3, "DD-PBE0": 2.3, "HISS": 1.3, "HSE06, relaxed": 2.3}, "range_in_decades": 1.0, "H's_rate_over_D's": 1.4}}, "notes": ["At the saddle, in r²SCAN, the highest filled level lies over the conduction edge or within 0.3 eV of it, so in a larger cell the band may take its electrons."]}]}], "note_on_the_runs": "A run of rough relaxations has up to four, with the time of all and the steps of the longest.", "run_times": ["rough r²SCAN relaxations of a search, in our DFT code, 15 runs (151 atoms): 283 to 1,144 s each on 4 vCPUs (AMD EPYC, Intel Xeon).", "rough r²SCAN bands, with their saddles and descents, in our DFT code, 45 runs (151 atoms): 119 to 10,172 s each on 4 vCPUs (AMD EPYC, Intel Xeon).", "r²SCAN saddle search and single point, in our DFT code, 6 runs (151 atoms): 210 to 637 s each on 8 vCPUs (AMD EPYC, AMD EPYC 9755, Intel Xeon).", "a rough r²SCAN saddle and its descents, in our DFT code, 3 runs (151 atoms): 301 to 442 s each on 4 vCPUs (AMD EPYC, AMD EPYC 9755).", "single points in HSE06, DD-PBE0, HISS, with the search for lower states, in our DFT code, 4 runs (151 atoms): 34 to 40 s each on one H100.", "HSE06 saddle search and single point, in our DFT code, 2 runs (151 atoms): 26 to 28 s each on one H100.", "r²SCAN relaxation and single point, in our DFT code, 5 runs (151 atoms): 141 to 498 s each on 8 vCPUs (AMD EPYC, AMD EPYC 9755, Intel Xeon).", "HSE06 relaxation and single point, in our DFT code, 2 runs (151 atoms): 19 to 21 s each on one H100.", "the whole cell's rough r²SCAN force constants, by finite differences, in our DFT code, 7 runs (151 atoms): 146 to 202 s each on one H100.", "single points in HSE06, DD-PBE0, HISS, with the search for lower states, in our DFT code, 5 runs (151 atoms): 546 to 1,020 s each on 16 vCPUs (AMD EPYC, Intel Xeon).", "HSE06 saddle search and single point, in our DFT code, 3 runs (151 atoms): 567 to 1,091 s each on 16 vCPUs (AMD EPYC, Intel Xeon).", "HSE06 relaxation and single point, in our DFT code, 3 runs (151 atoms): 323 to 1,110 s each on 16 vCPUs (AMD EPYC, Intel Xeon).", "single points in HSE06, DD-PBE0, HISS, with the search for lower states, in our DFT code (151 atoms): 1,095 s on 32 vCPUs (AMD EPYC).", "single points in r²SCAN, HSE06, DD-PBE0, HISS, with the search for lower states, in our DFT code, 2 runs (151 atoms): 44 to 56 s each on one H100."]}